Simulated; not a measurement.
{"formula": "C6H6N2O4", "space_group": "Pc", "property": "band gap under pressure", "method": {"name": "r²SCAN+rVV10, from cells of slightly less and more volume with the shape and atoms relaxed, at 0 K", "program": "dft", "known_error": "In our tests of r²SCAN on nine mostly stiff crystals without moments, the gap's dE/d ln V was on average 1.0 eV from the measured one and its dE/dP 7 meV per GPa, though a soft crystal's error per GPa can be many times that."}, "notes": ["Its molecules, chains or layers are only weakly bound to one another, so the modulus, and any slope per GPa, is rough.", "The remaining notes are on the crystal's structure and ground state.", "In a crystal of molecules, the gap in r²SCAN+rVV10 was typically 35 to 45% narrower than by G₀W₀ in our tests."], "structure": {"cell": {"a": 5.037, "b": 4.461, "c": 14.719, "beta": 106.22}, "sites": [["C", "2a", 0, 0.0104, 0], ["C", "2a", 0.1153, 0.0529, 0.8521], ["C", "2a", 0.2639, 0.1248, 0.0685], ["C", "2a", 0.6927, 0.4801, 0.7884], ["C", "2a", 0.742, 0.3508, 0.8747], ["C", "2a", 0.8556, 0.3917, 0.7279], ["H", "2a", 0.0219, 0.2316, 0.496], ["H", "2a", 0.1778, 0.1196, 0.7215], ["H", "2a", 0.5565, 0.4166, 0.0892], ["H", "2a", 0.5331, 0.3529, 0.2654], ["H", "2a", 0.6218, 0.4076, 0.9229], ["H", "2a", 0.8271, 0.0567, 0.0289], ["O", "2a", 0.3028, 0.1273, 0.381], ["O", "2a", 0.361, 0.0032, 0.1451], ["O", "2a", 0.3744, 0.3565, 0.039], ["O", "2a", 0.8322, 0.4864, 0.646], ["N", "2a", 0.0577, 0.1838, 0.7646], ["N", "2a", 0.9434, 0.1412, 0.9063]], "relaxed_in": "r²SCAN+rVV10", "starting_structure": "a measured one from the Crystallography Open Database"}, "values": {"gap_slope_with_pressure_meV_per_GPa": -58.6, "gap_slope_with_log_volume_eV": 1.08, "least_direct_gap_slope_with_log_volume_eV": 1.12, "hydrostatic_bulk_modulus_GPa": 18.4}, "ground_state": {"method": "r²SCAN+rVV10", "program": "dft", "energy_above_hull_meV_per_atom": 148, "band_gap_eV": 3.85, "magnetic_order": "none"}, "notes_on_the_results": {"notes": ["With 2% less and more volume (steps of 0.02 in ln V), and the shape and atoms relaxed, the pressure changes by +0.40 and −0.34 GPa, which is a bulk modulus of 18.4 GPa. Each 1% of volume changes a by 0.28%, b by 0.61% and c by 0.14%, and the angles too.", "The r²SCAN+rVV10 gap changes by −22 meV when squeezed and by +21 meV when stretched, so dE/d ln V is 1.08 eV and dE/dP is −58.6 meV per GPa.", "The least direct gap changes by −23 meV when squeezed and by +22 meV when stretched, so its dE/d ln V is 1.12 eV and its dE/dP is −60.7 meV per GPa.", "The remaining notes are on the crystal's structure and ground state.", "Its volume ends 6% smaller than in the measured structure from which it began. The calculation leaves out thermal and zero-point expansion."]}, "run_times": {"this_property": ["r²SCAN+rVV10 relaxation in a fixed cell, 7 runs (36 atoms, 120 k-points): from 14 s (3 steps) to 53 s (7 steps) on 16 vCPUs, summing to 3.7 min.", "r²SCAN+rVV10 single point with band energies, 3 runs (36 atoms, 32 k-points): from 9 s to 11 s (both of those: bands at 53 k-points) on 16 vCPUs (AMD EPYC), summing to 30 s.", "Together these used 68 vCPU-minutes."]}}